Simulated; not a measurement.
{"formula": "Mn2Fe3Cr(PO4)6", "space_group": "P1", "property": "electric field gradients and quadrupole couplings", "method": {"name": "r²SCAN+U (U = 1.7 eV on Mn, 2.5 eV on Fe and 1 eV on Cr)", "program": "dft", "known_error": "In our tests on 74 crystals, none a known magnet or with a U, 83 quadrupole couplings lay typically 10% from the measured ones, but small ones can be far off, and in four salts with nearly degenerate d orbitals Fe's Mössbauer splittings were mostly 1.6 to 3 times too large."}, "notes": ["The gradients are for atoms at rest. Vzz is the tensor's principal value of largest size. A coupling is the size of eQVzz/h, for the isotope's tabulated quadrupole moment Q (Stone, IAEA, INDC(NDS)-0833, 2021). A site's number counts its element's sites in the structure's order.", "The gradients are those of the magnetic state, whose order, uneven filling of the orbitals or slight distortion can give a site a gradient or an asymmetry that the structure's symmetry forbids. Where it makes a site's atoms differ, the largest is given. An NQR line leaves out the hyperfine field of that order, which would split it.", "The remaining notes are on the crystal's structure and ground state.", "In our tests on oxides, the gap in r²SCAN with a U missed measured ones by 0.5 eV on average, and was about as often too wide as too narrow.", "r²SCAN+U can choose the wrong magnetic order, or give one to a crystal that really has none.", "With a U, an order of the d orbitals can distort a crystal far more than it really does."], "caution": "Some of these results are doubtful; see the notes after them.", "structure": {"cell": {"a": 8.367, "b": 8.392, "c": 8.523, "alpha": 118.92, "beta": 91.07, "gamma": 118.9}, "sites": [["Mn", "1a", 0, 0, 0], ["Mn", "1a", 0.4975, 0.0009, 0.5029], ["Fe", "1a", 0.1425, 0.6996, 0.8456], ["Fe", "1a", 0.3588, 0.2891, 0.6463], ["Fe", "1a", 0.8568, 0.2949, 0.1476], ["Cr", "1a", 0.6413, 0.7126, 0.3562], ["P", "1a", 0.0378, 0.793, 0.2462], ["P", "1a", 0.2526, 0.5029, 0.4549], ["P", "1a", 0.451, 0.2103, 0.9645], ["P", "1a", 0.5518, 0.7856, 0.0385], ["P", "1a", 0.7506, 0.4963, 0.5399], ["P", "1a", 0.9568, 0.1944, 0.7451], ["O", "1a", 0.0407, 0.8309, 0.0831], ["O", "1a", 0.0907, 0.3219, 0.2617], ["O", "1a", 0.1127, 0.1681, 0.6789], ["O", "1a", 0.1947, 0.6306, 0.612], ["O", "1a", 0.2359, 0.9652, 0.4023], ["O", "1a", 0.2467, 0.0353, 0.9499], ["O", "1a", 0.3239, 0.3928, 0.5028], ["O", "1a", 0.3901, 0.8101, 0.9998], ["O", "1a", 0.4144, 0.6793, 0.4308], ["O", "1a", 0.4382, 0.1702, 0.7672], ["O", "1a", 0.4944, 0.4325, 0.1214], ["O", "1a", 0.5157, 0.5683, 0.8877], ["O", "1a", 0.5733, 0.8282, 0.24], ["O", "1a", 0.5899, 0.3153, 0.5554], ["O", "1a", 0.6018, 0.1742, 0.0089], ["O", "1a", 0.6816, 0.6149, 0.4954], ["O", "1a", 0.7534, 0.9655, 0.0558], ["O", "1a", 0.7553, 0.0157, 0.5886], ["O", "1a", 0.8215, 0.3866, 0.3881], ["O", "1a", 0.8788, 0.8141, 0.3185], ["O", "1a", 0.9104, 0.6808, 0.7344], ["O", "1a", 0.9482, 0.1622, 0.9124], ["O", "1a", 0.9923, 0.415, 0.8073], ["O", "1a", 0.9969, 0.5676, 0.1686]], "relaxed_in": "r²SCAN+U (U = 1.7 eV on Mn, 2.5 eV on Fe and 1 eV on Cr)", "starting_structure": "a calculated one from the Materials Project"}, "values": {"sites": {"Mn1": {"Vzz_1e21_V_per_m2": -5.93, "asymmetry": 0.67, "Vzz_axis": "towards a neighbouring O", "isotope": "55Mn", "quadrupole_coupling_size_MHz": 47.3, "highest_NQR_line_MHz": 13.2}, "Mn2": {"Vzz_1e21_V_per_m2": -3.73, "asymmetry": 0.41, "Vzz_axis": "at 35° to its shortest bond (to O)", "isotope": "55Mn", "quadrupole_coupling_size_MHz": 29.8, "highest_NQR_line_MHz": 8.65}, "Fe1": {"Vzz_1e21_V_per_m2": -2.27, "asymmetry": 0.92}, "Fe2": {"Vzz_1e21_V_per_m2": 3.34, "asymmetry": 0.62}, "Fe3": {"Vzz_1e21_V_per_m2": -2.58, "asymmetry": 0.86}, "Cr": {"Vzz_1e21_V_per_m2": -5.46, "asymmetry": 0.9, "isotope": "53Cr", "quadrupole_coupling_size_MHz": 19.8, "highest_NQR_line_MHz": 11.1}, "P1": {"Vzz_1e21_V_per_m2": 1.74, "asymmetry": 0.62}, "P2": {"Vzz_1e21_V_per_m2": 1.65, "asymmetry": 0.17}, "P3": {"Vzz_1e21_V_per_m2": 2.0, "asymmetry": 0.35}, "P4": {"Vzz_1e21_V_per_m2": 2.13, "asymmetry": 0.64}, "P5": {"Vzz_1e21_V_per_m2": 1.82, "asymmetry": 0.59}, "P6": {"Vzz_1e21_V_per_m2": 1.73, "asymmetry": 0.71}, "O1": {"Vzz_1e21_V_per_m2": -10.1, "asymmetry": 0.99, "isotope": "17O", "quadrupole_coupling_size_MHz": 6.26, "highest_NQR_line_MHz": 1.66}, "O2": {"Vzz_1e21_V_per_m2": 9.29, "asymmetry": 0.67, "isotope": "17O", "quadrupole_coupling_size_MHz": 5.75, "highest_NQR_line_MHz": 1.61}, "O3": {"Vzz_1e21_V_per_m2": 9.67, "asymmetry": 0.16, "isotope": "17O", "quadrupole_coupling_size_MHz": 5.99, "highest_NQR_line_MHz": 1.79}, "O4": {"Vzz_1e21_V_per_m2": 10.2, "asymmetry": 0.2, "isotope": "17O", "quadrupole_coupling_size_MHz": 6.34, "highest_NQR_line_MHz": 1.89}, "O5": {"Vzz_1e21_V_per_m2": 9.84, "asymmetry": 0.54, "isotope": "17O", "quadrupole_coupling_size_MHz": 6.09, "highest_NQR_line_MHz": 1.74}, "O6": {"Vzz_1e21_V_per_m2": -10.5, "asymmetry": 0.94, "isotope": "17O", "quadrupole_coupling_size_MHz": 6.48, "highest_NQR_line_MHz": 1.73}, "O7": {"Vzz_1e21_V_per_m2": 9.7, "asymmetry": 0.11, "isotope": "17O", "quadrupole_coupling_size_MHz": 6.0, "highest_NQR_line_MHz": 1.8}, "O8": {"Vzz_1e21_V_per_m2": 10.5, "asymmetry": 0.06, "isotope": "17O", "quadrupole_coupling_size_MHz": 6.52, "highest_NQR_line_MHz": 1.96}, "O9": {"Vzz_1e21_V_per_m2": 9.37, "asymmetry": 0.87, "isotope": "17O", "quadrupole_coupling_size_MHz": 5.8, "highest_NQR_line_MHz": 1.57}, "O10": {"Vzz_1e21_V_per_m2": 10.0, "asymmetry": 0.55, "isotope": "17O", "quadrupole_coupling_size_MHz": 6.21, "highest_NQR_line_MHz": 1.77}, "O11": {"Vzz_1e21_V_per_m2": 11.5, "asymmetry": 0.22, "isotope": "17O", "quadrupole_coupling_size_MHz": 7.14, "highest_NQR_line_MHz": 2.12}, "O12": {"Vzz_1e21_V_per_m2": 9.79, "asymmetry": 0.14, "isotope": "17O", "quadrupole_coupling_size_MHz": 6.06, "highest_NQR_line_MHz": 1.81}, "O13": {"Vzz_1e21_V_per_m2": 9.31, "asymmetry": 0.54, "isotope": "17O", "quadrupole_coupling_size_MHz": 5.76, "highest_NQR_line_MHz": 1.64}, "O14": {"Vzz_1e21_V_per_m2": 9.7, "asymmetry": 0.63, "isotope": "17O", "quadrupole_coupling_size_MHz": 6.0, "highest_NQR_line_MHz": 1.69}, "O15": {"Vzz_1e21_V_per_m2": 10.2, "asymmetry": 0.19, "isotope": "17O", "quadrupole_coupling_size_MHz": 6.29, "highest_NQR_line_MHz": 1.87}, "O16": {"Vzz_1e21_V_per_m2": 10.2, "asymmetry": 0.45, "isotope": "17O", "quadrupole_coupling_size_MHz": 6.3, "highest_NQR_line_MHz": 1.82}, "O17": {"Vzz_1e21_V_per_m2": 10.0, "asymmetry": 0.92, "isotope": "17O", "quadrupole_coupling_size_MHz": 6.19, "highest_NQR_line_MHz": 1.66}, "O18": {"Vzz_1e21_V_per_m2": 9.88, "asymmetry": 0.82, "isotope": "17O", "quadrupole_coupling_size_MHz": 6.12, "highest_NQR_line_MHz": 1.67}, "O19": {"Vzz_1e21_V_per_m2": 10.1, "asymmetry": 0.19, "isotope": "17O", "quadrupole_coupling_size_MHz": 6.22, "highest_NQR_line_MHz": 1.85}, "O20": {"Vzz_1e21_V_per_m2": 10.6, "asymmetry": 0.27, "isotope": "17O", "quadrupole_coupling_size_MHz": 6.58, "highest_NQR_line_MHz": 1.95}, "O21": {"Vzz_1e21_V_per_m2": 9.14, "asymmetry": 0.74, "isotope": "17O", "quadrupole_coupling_size_MHz": 5.66, "highest_NQR_line_MHz": 1.56}, "O22": {"Vzz_1e21_V_per_m2": 10.1, "asymmetry": 0.99, "isotope": "17O", "quadrupole_coupling_size_MHz": 6.24, "highest_NQR_line_MHz": 1.65}, "O23": {"Vzz_1e21_V_per_m2": 10.6, "asymmetry": 0.12, "isotope": "17O", "quadrupole_coupling_size_MHz": 6.55, "highest_NQR_line_MHz": 1.96}, "O24": {"Vzz_1e21_V_per_m2": 10.2, "asymmetry": 0.18, "isotope": "17O", "quadrupole_coupling_size_MHz": 6.29, "highest_NQR_line_MHz": 1.88}}}, "ground_state": {"method": "r²SCAN+U", "program": "dft", "energy_above_hull_meV_per_atom": 49, "magnetic_order": "ferrimagnetic", "kind_of_order_is_decided_in_this_method": false}, "notes_on_the_results": {"notes": ["By Löwdin's projections, Mn1's d orbitals hold 4.93 electrons, and dxy + dx²−y² − (dxz + dyz)/2 − dz² is −0.35, with z along the axis of Vzz; Mn2's d orbitals hold 5.15 electrons, and dxy + dx²−y² − (dxz + dyz)/2 − dz² is 0.00, with z along the axis of Vzz. These counts move charge from anions to cations, so they compare only between sites with like neighbours, and to about 0.03 electron. A positive imbalance makes Vzz more positive, but uneven p orbitals, which aren't counted, often outweigh it.", "Where the asymmetry is near 1, Vzz's sign and axis say little.", "The remaining notes are on the crystal's structure and ground state.", "The crystal's relaxation began in space group R3 with 36 atoms in the primitive cell, and didn't keep that symmetry.", "The magnetic order is undecided, since the lowest states are too close to rank with confidence.", "The electrons with a U may settle in several states, and this is the lowest that a search found in this cell."]}, "run_times": {"this_property": ["r²SCAN+U single point with electric field gradients (36 atoms, 120 k-points, spin-polarised): 4.8 min on 16 vCPUs (AMD EPYC).", "r²SCAN+U single point (36 atoms, 120 k-points, spin-polarised): 4.7 min on 16 vCPUs (AMD EPYC).", "Together these used 2.5 vCPU-hours."]}}